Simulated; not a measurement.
{"formula": "YCo2In", "space_group": "Pmma", "property": "Bader charges", "method": {"name": "r²SCAN, with Bader's analysis of the density", "program": "our DFT code", "known_error": "In our tests on over 100 crystals, our DFT code's and VASP's mean charges of an element differed by 0.01 e in the median, and by about 0.3 e at most, in perchlorates, where our DFT code's match a calculation with all the electrons."}, "notes": ["Sites are numbered by element in the order of the structure's list, and are given only where an element's atoms differ by 0.05 e or more.", "A Bader charge is not an oxidation state: in a salt it's usually smaller, and in an alloy it also counts how the atoms share the space.", "Our own script averages the atoms' charges, and gives any maximum of the density on a bond between two like atoms of a non-metal or metalloid to those atoms.", "Electrons between the atoms, as in an electride, count as an atom's unless the density has a maximum there.", "The remaining notes are on the crystal's structure and ground state.", "r²SCAN puts the magnetic metals Cr, Fe and Co too low in energy beside many of their compounds, so one that has been made can seem unstable, most of all where that element is among its competing phases.", "r²SCAN can give a metal moments that are too large, or that the real one lacks, and can choose the wrong order."], "caution": "The crystal's structure or ground state is in some doubt; see the notes after the results.", "structure": {"cell": {"a": 4.981, "b": 4.001, "c": 7.289}, "sites": [["Y", "2e", 0.25, 0, 0.2918], ["Co", "2b", 0, 0.5, 0], ["Co", "2e", 0.25, 0, 0.9178], ["In", "2f", 0.25, 0.5, 0.6495]], "relaxed_in": "r²SCAN", "starting_structure": "a calculated one from the Materials Project"}, "values": {"mean_charges_e": {"Y": 1.57, "Co": -0.43, "In": -0.72}, "charges_of_unlike_sites_e": {"Co1": -0.34, "Co2": -0.51}, "mean_basin_volumes_Å3": {"Y": 16.1, "Co": 14.7, "In": 27.2}}, "ground_state": {"method": "r²SCAN", "program": "our DFT code", "energy_above_hull_meV_per_atom": 21, "magnetic_order": "antiferromagnetic", "kind_of_order_is_decided_in_this_method": false}, "notes_on_the_results": {"notes": ["The remaining notes are on the crystal's structure and ground state.", "The magnetic order is undecided, since the lowest states are too close to rank with confidence."]}, "run_times": {"this_property": ["Our DFT code, r²SCAN single point with Bader charges (16 atoms, 288 k-points, spin-polarised): 45 s on 16 vCPUs (AMD EPYC)."]}}